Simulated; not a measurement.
{"title": "the first reaction of H• near the Ge–Ge chain bond of (*Ge)(*GeF)₂GeF, on Ge(110), with one F on each top Ge atom", "sort": "an etchant's first reaction at a bond", "process": "chemical etching, by neutral molecules or atoms in a vacuum, with no ions, light or solvent", "equation": "the surface + H(g) → H (on its neighbour Ge57), with the surface's Ge40–Ge57 parted", "notation": "A star marks an atom that is bound to the rest of the solid, a dot a dangling bond, and (g) one molecule or atom in the gas.", "surface": "Ge(110), with one F on each top Ge atom. It was made from the H-ended face, with F in place of each H.", "molecules": ["H, hydrogen atom"], "method": {"slab": "The slab was cut from the bulk crystal, with 5 atomic layers and an H-capped back. The lowest layer and its H are held. For this record DFT relaxed all but the 24 held atoms of the slab's 84 (Ge₆₀H₁₂F₁₂), in a periodic cell of 12.00 by 11.31 Å at 90° (1.36 nm²) that is 25 Å high.", "dft": "Plane-wave PAW DFT, with a cutoff of 570 eV (around which the plane waves fade out), a 2×2 mesh of k-points shifted from Γ by 0.5 and 0.5 of a step, Gaussian smearing of 0.01 eV and a dipole correction. Each gas is one molecule in a box, at the same cutoff. Structures were converged on r²SCAN+rVV10's own forces, to 0.03 eV/Å unless a doubt says otherwise, by our optimiser, in which a learned potential only chooses the next point. Each energy is then a single point with a search for lower electronic states, magnetic ones included. The values in HSE06-D3(BJ), rev-vdW-DF2 and RPBE are such single points on r²SCAN+rVV10's structures, and not those methods' own minima or saddles. RPBE has no dispersion term, so can put a state that dispersion binds, as it does a large adsorbed molecule, far too high.", "search": "Paths were searched with the potential PET-MAD (PET-MAD-S 1.6, learned from r²SCAN without spin), with D3(BJ) added. From 3 choices of reacting atoms it relaxed 80 poses with the bonds half made, tried to climb from 3 of them to saddles, and drove the bonds from 10 other starts, and found 10 paths, repeats included. The choices were of these sorts: at the reacting atom; at its neighbour. One of the lowest paths was then tried in DFT. A lower path, or another reaction altogether, may exist. Any barrier between the gas and the path's start wasn't searched for in DFT. Beside those counts, a second search from 24 new starts, with another learned potential, offered DFT one further path. Paths that begin after some other reaction were refused.", "clusters": "A value “on a cluster” is the slab's in HSE06-D3(BJ), plus the named method's less HSE06-D3(BJ)'s on H16FGe7, which is cut from each structure around the reacting atoms, with H on its 15 cut bonds. A gas is its own cluster. Those runs are the DFT code's, all-electron and scalar-relativistic, with the functionals in x2c-TZVPPall with added diffuse functions, and with no counterpoise correction. Whatever the cluster leaves out, such as most of a molecule's binding by dispersion, stays the hybrid's. As a test of the cut, the change from r²SCAN+rVV10 to HSE06-D3(BJ) in the reaction energy differs by 0.06 eV between cluster and slab, or 5% of that value.", "zero_point_terms": "They are harmonic, from the vibrations of 6 atoms at and around the reacting bonds, with all the others held.", "warnings": "The optimiser's points go through the program's interface for dynamics, which can warn of a trajectory's energy whenever the search jumps to an unrelated structure. A real change of electronic state at a given structure shows against its single point, and is then listed as a doubt."}, "known_errors": ["For five abstractions of H from silanes and germane by H or Br atoms in the gas, whose measured activation energies are 0.03 to 0.22 eV, r²SCAN+rVV10 and HSE06-D3(BJ) gave no barrier, and CCSD(T) on r²SCAN+rVV10's paths was 67% too low, so all missed our mark. The highest step of one atom's removal didn't predict the measured activation energies of eight whole etches of Si and SiO₂, and missed our mark. Three of those, all by halogens or their atoms, had a stage for which no path to a stable product was found, and the other five were off by 0.8 eV on average (about 80%).", "In a random 44 steps with a whole barrier, a harder search from another seed moved that by a mean 0.04 eV (3%), and lowered no highest saddle by over 0.05 eV, but in two it found only a barrier 0.3 or 0.5 eV (5 or 48%) higher. Of eight with a partial or stray path, it lowered one by 1.05 eV (75% of those barriers' mean). Of 11 with no barrier, it gave a saddle in one. ", "Energies are electronic ones, extrapolated to no smearing, with no zero-point, thermal or entropy terms and no spin–orbit coupling. They hold for this slab and coverage, and the slab's size wasn't varied for this case.", "Only this bond was searched, so the etchant may react more easily at another. "], "doubts": ["Semilocal DFT spreads an unpaired electron too widely, which usually lowers a radical's barriers, and can remove them.", "Some of these results are doubtful; see the notes after them."], "reacting_bonds": {"mechanism_searched": "A search for the cleavage of just this bond found no path from the whole etchant and surface. So this one asked only for the radical's binding to either of its atoms, and the equation tells what followed.", "how_the_search_began": "at its neighbour", "bonds_to_form": ["Ge57–H85"]}, "outcome": "No barrier was found along this path. DFT followed it downhill to the reacted state. It starts 0.09 eV below the reactants apart, with the gas's nearest atom 2.8 Å from one of the surface's.", "values": [{"quantity": "barrier from the path's start to its end", "definition": "No saddle was found, in r²SCAN+rVV10. The other methods didn't test that.", "eV": {"r²SCAN+rVV10": 0.0}}, {"quantity": "reaction energy", "definition": "The energy of the path's end less that of the reactants apart. It's negative where the step releases energy. The product is the minimum in which this path ends, and may not be the lowest.", "eV": {"r²SCAN+rVV10": -1.37, "HSE06-D3(BJ)": -1.19, "rev-vdW-DF2": -1.52, "RPBE": -1.29, "ωB97M-V on a cluster": -1.32}, "agreement": "The slab's 3 methods with dispersion agree on the sign, and span 0.33 eV, or 24% of r²SCAN+rVV10's value. RPBE, without dispersion, has the same sign as r²SCAN+rVV10.", "zero_point_term_to_add_eV": {"r²SCAN+rVV10": 0.19}}], "states": {"about": "All of these are r²SCAN+rVV10's, unless a key names another method. An atom's number is its place in the cell, and a bonded neighbour is any atom within about 1.3 times the sum of the covalent radii, which at a saddle can be a mere contact. Energies count from the surface before the step, with any arriving gas far away. Stiff vibrations are the harmonic ones above 1300 cm⁻¹, of the atoms around the reacting bonds alone. Bader's charges are left out where their basins were doubtful, and on a slab with covalent bonds between like atoms, where their signs can mislead. Löwdin's are on another scale, and are too positive by the electrons that their orbitals miss, as their mean shows. Atoms' moments are Hirshfeld's. A slab's gap and edges are those of the whole thin slab at its k-points, surface states and underside included, so they aren't the material's own. Those points omit Γ, so they can overstate even the slab's gap, and serve only to compare states. The dipole is the whole cell's, and is positive where its positive end is on top.", "in_order": [{"state": "the surface before the step", "is": "a minimum", "bonded_neighbours_Å": {"Ge57": "F81 1.73, Ge51 2.43, Ge49 2.43, Ge40 2.45"}, "loewdin_charges_e": {"Ge57": 0.58, "mean of all atoms": 0.03}, "gap_eV": {"r²SCAN+rVV10": 2.06, "HSE06-D3(BJ)": 2.45}, "band_edges_from_the_vacuum_eV": {"r²SCAN+rVV10": {"highest_filled": -7.53, "lowest_empty": -5.47}, "HSE06-D3(BJ)": {"highest_filled": -7.82, "lowest_empty": -5.37}}, "dipole_e_Å": -1.92}, {"state": "the arriving gas", "is": "an atom of H", "bonded_neighbours_Å": {"H85": "none"}, "loewdin_charges_e": {"H85": 0.0, "mean of all atoms": 0.0}, "moments_muB": {"molecule": 1.0, "H85": 1.0}}, {"state": "the path's start", "is": "no minimum, but the point from which DFT's free relaxation began, as the potential's search placed it", "energy_eV": -0.09, "lengths_Å": {"Ge57–H85": 3.21}}, {"state": "the path's end", "is": "a minimum", "energy_eV": -1.37, "lengths_Å": {"Ge57–H85": 1.52}, "stiff_vibrations_per_cm": [2137], "bonded_neighbours_Å": {"Ge57": "H85 1.52, F81 1.76, Ge49 2.44, Ge51 2.44", "H85": "Ge57 1.52"}, "loewdin_charges_e": {"Ge57": 0.68, "H85": 0.03, "mean of all atoms": 0.03}, "moments_muB": {"cell": 1.0, "Ge40": 0.47}, "gap_eV": {"r²SCAN+rVV10": 0.88, "HSE06-D3(BJ)": 1.23}, "dipole_e_Å": -1.6, "other_bonds_since_the_reactants": "Ge40–Ge57 parted"}]}, "structures": {"about": "Positions in Å of the reacting groups and the atoms that hold them, with the vacuum along +z. The minima and saddles are r²SCAN+rVV10's. The slab is periodic in its plane, so two bonded atoms may be printed a cell apart.", "the path's start": "Ge40 8.00 4.23 13.23; Ge49 6.00 1.43 15.23; Ge51 10.00 1.43 15.23; Ge57 8.00 2.81 15.24; F81 8.00 3.93 16.56; H85 7.98 1.78 18.28", "the path's end": "Ge40 8.00 4.23 13.22; Ge49 5.96 1.27 15.28; Ge51 10.04 1.27 15.28; Ge57 8.00 2.08 16.34; F81 8.00 3.81 15.98; H85 8.00 1.97 17.86"}, "notes_on_the_results": {"doubts": ["By the path's end, Ge40–Ge57 parted too. The search didn't ask for that, and the energies include it."]}, "run_times": ["r²SCAN+rVV10 relaxation, with the learned potential PET-MAD choosing the steps, 8 runs (84 to 85 atoms): 72 to 2,367 s each on 16 vCPUs (AMD EPYC, AMD EPYC 9755, Intel Xeon, Intel Xeon 6975P-C).", "r²SCAN+rVV10 single point, with a search for lower electronic states, 10 runs (84 to 85 atoms): 165 to 1,059 s each on 16 vCPUs (AMD EPYC, AMD EPYC 9755, Intel Xeon, Intel Xeon 6975P-C).", "search for the step's paths with the learned potential PET-MAD and D3(BJ), 2 runs (85 atoms): 255 to 3,160 s each on 16 vCPUs (AMD EPYC, Intel Xeon).", "starts for a second search with the learned potential PET-MAD and D3(BJ), 2 runs (85 atoms): 125 to 250 s each on 8 vCPUs (AMD EPYC, Intel Xeon).", "searches for saddles and their ends with a learned potential, and not DFT, 2 runs (85 atoms): 4 to 26 s each on one shared H100.", "r²SCAN+rVV10 relaxation of a molecule in the DFT code, with the learned potential PET-MAD choosing the steps (1 atoms): 28 s on 8 vCPUs (AMD EPYC).", "r²SCAN+rVV10 single point of a molecule in the DFT code, with a search for lower electronic states (1 atoms): 33 s on 8 vCPUs (AMD EPYC).", "r²SCAN+rVV10 search for saddles and their ends in the DFT code, with the learned potential PET-MAD choosing the steps, 3 runs (85 atoms): 1,004 to 11,743 s each on 16 vCPUs (AMD EPYC, AMD EPYC 9755, Intel Xeon).", "search for the lowest product with the learned potential PET-MAD and D3(BJ) (85 atoms): 422 s on 16 vCPUs (Intel Xeon).", "rev-vdW-DF2 single point of a molecule in the DFT code, with a search for lower electronic states (1 atoms): 14 s on 8 vCPUs (AMD EPYC).", "RPBE single point of a molecule in the DFT code, with a search for lower electronic states (1 atoms): 9 s on 8 vCPUs (AMD EPYC).", "HSE06-D3(BJ) single point of a molecule in the DFT code, with a search for lower electronic states (1 atoms): 10 s on 8 vCPUs (AMD EPYC).", "rev-vdW-DF2 single point, with a search for lower electronic states, 3 runs (84 to 85 atoms): 167 to 302 s each on 16 vCPUs (AMD EPYC, AMD EPYC 9755).", "RPBE single point, with a search for lower electronic states, 3 runs (84 to 85 atoms): 112 to 187 s each on 16 vCPUs (AMD EPYC, Intel Xeon).", "HSE06-D3(BJ) single point, with a search for lower electronic states, 3 runs (84 to 85 atoms): 28 to 31 s each on one H100.", "r²SCAN+rVV10 force constants by finite differences in the DFT code, 4 runs (84 to 85 atoms): 475 to 5,688 s each on 16 vCPUs (AMD EPYC, Intel Xeon).", "r²SCAN+rVV10 force constants by finite differences in the DFT code (1 atoms): 32 s on 8 vCPUs (AMD EPYC).", "single points on a second search's paths with the learned potential PET-MAD and D3(BJ) (85 atoms): 30 s on 4 vCPUs (Intel Xeon).", "single points of a molecule or a capped cluster in HSE06-D3(BJ), ωB97M-V, r²SCAN+rVV10, in a triple-zeta basis, in the DFT code, 3 runs (1 to 24 atoms): 4 to 67 s each on 8 vCPUs (AMD EPYC, Intel Xeon).", "search for open lines to the bond with the learned potential PET-MAD and D3(BJ) (85 atoms): 297 s on 16 vCPUs (AMD EPYC).", "r²SCAN+rVV10 search for a direct attack in the DFT code, with the learned potential PET-MAD choosing the steps, 5 runs (85 atoms): 1,371 to 9,702 s each on 16 vCPUs (AMD EPYC, AMD EPYC 9755, Intel Xeon, Intel Xeon 6975P-C).", "search for an intact product with the learned potential PET-MAD and D3(BJ) (85 atoms): 269 s on 16 vCPUs (Intel Xeon)."]}